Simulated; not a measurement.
{"material": "amorphous Hf₅₉La₄₁ oxynitride with 29% N", "nominal_atomic_percent": {"Hf": 22.98, "La": 15.97, "N": 17.71, "O": 43.35}, "how_its_cells_were_made": "The learned potential PET-MAD-S 1.6 cooled 6 melts of about 101 atoms (starting temperature 4400 to 4500 K) at 97 to 99 K/ps, with its pressure corrected to DFT's, to 45% of their starting temperature, and then to 300 K in a few ps. VASP, in r²SCAN+rVV10 without spin, then relaxed each glass's atoms and volume at 0 K. Springs kept the hot anions from pairing. So fast a quench leaves more disorder than a real glass has, and the composition may really crystallise or unmix.", "cell": "Number 4 of 6. One cell's values scatter about the glass's.", "atoms_in_the_cell": {"Hf": 23, "La": 16, "N": 18, "O": 43}, "structure": {"method": "A learned potential's quench, last relaxed in r²SCAN+rVV10 by our DFT code.", "cubic_cell_side_angstrom": 11.39, "positions_angstrom": {"Hf": [[3.33, 1.46, 9.54], [7.44, 8.38, 1.92], [6.47, 11.27, 5.86], [6.75, 8.09, 4.86], [4.33, 3.25, 4.24], [0.68, 6.1, 6.99], [1.18, 6.0, 3.4], [7.34, 2.15, 3.72], [10.63, 8.9, 1.45], [9.36, 4.24, 6.83], [4.09, 10.12, 10.96], [10.5, 3.49, 3.7], [2.16, 7.84, 0.07], [3.83, 9.6, 3.23], [9.43, 0.67, 8.43], [6.83, 5.16, 4.65], [6.47, 0.04, 9.18], [7.67, 8.86, 10.48], [3.48, 0.32, 6.41], [1.89, 1.54, 3.25], [9.79, 7.34, 4.17], [3.86, 5.77, 6.17], [0.55, 0.25, 0.26]], "La": [[3.12, 4.94, 9.51], [0.91, 2.55, 6.72], [1.26, 10.09, 8.79], [4.48, 8.54, 7.79], [5.36, 2.83, 0.55], [0.84, 3.95, 0.75], [6.43, 5.78, 9.84], [9.29, 3.42, 9.97], [4.6, 6.41, 2.08], [6.26, 2.79, 7.5], [10.57, 7.03, 9.98], [8.51, 0.55, 0.62], [1.31, 8.96, 5.29], [9.17, 8.9, 7.32], [9.98, 11.19, 4.02], [8.67, 5.3, 1.49]], "N": [[1.09, 1.67, 1.47], [3.16, 8.63, 9.8], [8.5, 10.37, 9.55], [5.44, 6.81, 5.38], [5.07, 0.65, 10.6], [10.5, 5.64, 3.15], [0.5, 8.94, 11.22], [7.71, 0.58, 7.3], [10.46, 10.9, 1.6], [8.32, 3.79, 5.01], [5.06, 0.38, 7.63], [6.0, 4.06, 3.19], [9.99, 2.57, 7.72], [3.63, 9.02, 1.24], [9.07, 7.91, 0.52], [2.37, 11.29, 10.59], [2.21, 1.0, 7.88], [7.61, 6.7, 3.36]], "O": [[4.66, 10.49, 5.02], [10.53, 5.41, 8.13], [2.25, 10.93, 3.67], [0.09, 7.93, 7.82], [5.8, 8.78, 3.16], [10.34, 9.13, 5.29], [2.17, 6.26, 1.67], [6.44, 7.23, 0.53], [9.02, 8.97, 3.1], [0.35, 6.82, 5.18], [10.69, 10.85, 7.54], [6.93, 1.75, 1.83], [0.23, 1.73, 4.51], [2.52, 7.21, 6.66], [3.68, 2.37, 2.58], [7.16, 10.03, 0.8], [3.19, 5.06, 4.32], [5.24, 4.22, 5.93], [0.23, 8.04, 2.98], [2.16, 4.68, 7.25], [5.77, 1.8, 5.07], [7.36, 4.19, 11.19], [11.09, 4.41, 5.73], [10.07, 3.43, 1.68], [1.11, 3.89, 3.17], [9.26, 1.85, 3.39], [8.52, 7.1, 5.78], [8.12, 7.42, 9.15], [7.77, 1.6, 9.83], [2.72, 9.9, 6.91], [1.42, 6.22, 10.44], [7.8, 4.44, 8.22], [10.29, 5.12, 11.11], [7.63, 0.08, 4.25], [4.77, 3.17, 9.24], [2.24, 2.96, 10.36], [2.97, 8.01, 3.86], [2.96, 2.0, 5.23], [5.82, 9.49, 9.67], [6.85, 9.33, 6.46], [10.56, 1.1, 10.41], [4.7, 6.14, 8.12], [4.52, 5.14, 0.13]]}}, "density": {"method": "The volume that VASP's r²SCAN+rVV10 gave after the learned potential's quench.", "known_error": "It was 4% from the measured density (root mean square) in 45 oxide glasses and dense films.", "g_per_cm3": 8.17}, "thermal_conductivity": {"method": "Calculated by the harmonic theory of Allen and Feldman, in r²SCAN+rVV10 without spin, by our plane-wave PAW DFT code. That relaxed the cell's atoms again at its volume, to 0.003 eV/Å, and found its force constants by perturbation theory, at 500 eV and Γ. They were interpolated to 4×4×4 wavevectors, with the long-ranged forces of the Born charges. A mode's diffusivity sums its couplings to the others by the heat flux, and we gave that sum's delta function a Gaussian's standard deviation of 0.94 meV, which is four spacings of the lower half of the modes. The modes have Bose–Einstein statistics, and the structure is frozen at every temperature. Anharmonicity, the long free paths of sound waves, any electrons' heat and a film's interfaces are left out.", "known_error": "It usually reads low, and it failed its check on films. For about 55 bulk oxide glasses at room temperature, it gave a median 0.8 of the measured value, and 0.65 to 1.1 for eight in ten. About a quarter of those were measured as diffusivities, which we multiplied by our own heat capacities. For 19 oxide and nitride films the median was 0.8 too, but that range was 0.5 to 1.6, and it predicted the changes between one laboratory's films no better than assuming none. In–Zn and In–Ga–Zn oxides read 0.45 to 0.75, and no oxide of Hf or Zr could be checked. Other temperatures are nearly unchecked, and the cold values can be much lower still, as Si₃N₄'s was at 100 K.", "at_300_k_w_per_m_k": 0.737, "along_x_y_and_z_at_300_k_w_per_m_k": [0.763, 0.723, 0.725], "by_temperature_w_per_m_k": {"100 K": 0.401, "150 K": 0.533, "200 K": 0.627, "250 K": 0.692, "300 K": 0.737, "400 K": 0.791, "500 K": 0.82, "600 K": 0.837}}, "dielectric_response": {"method": "Perturbation theory in r²SCAN+rVV10 by our DFT code, on a shifted 2×2×2 mesh, with the ions' part from the harmonic modes at Γ. One soft mode can dominate that part in a cell.", "known_error": "These weren't themselves checked against measurements. In 356 oxide cells both constants were a median 2% above those of a method in VASP, whose static constant erred by about 25% against measured oxides. That one was 1.6 to 1.8 times too high for five of nine films with much La or Zr, and only 0.4 to 0.6 of the four highest measured constants, those of Nb₂O₅, SrTa₂O₆, LaLuO₃ and a bismuth borate.", "electronic_dielectric_constant": 5.1, "static_dielectric_constant": 23.2, "mean_born_charges_e": {"Hf": 4.53, "La": 4.25, "N": -3.15, "O": -2.68}}, "run_times": ["r²SCAN+rVV10 relaxation, perturbation theory with a field and Allen–Feldman sums in our DFT code (100 atoms): 941 s on 16 vCPUs (AMD EPYC)."]}